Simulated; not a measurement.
{"formula": "LiAgP2", "space_group": "Cc", "property": "refractive index and optical absorption", "method": {"name": "r²SCAN by independent particles, moved to HSE06's gap, without excitons, local fields, phonons or spin–orbit coupling", "program": "dft", "known_error": "In our tests on 54 crystals with direct gaps over 1.2 eV, it missed the refractive index measured below the gap by 3% on average, while Abbe numbers were about a quarter too high, and absorption near the edge was often only half the measured."}, "notes": ["The onsets share the error of HSE06's gap. In our tests on 80 compounds of Cu or Ag, HSE06 missed the measured gap by 0.35 eV on average, and was usually too narrow.", "Coordinates of k are in the reciprocal axes of the conventional cell."], "caution": "The crystal's structure or ground state is in some doubt; see the notes after the results.", "values": {"refractive_index_at_long_wavelengths": 3.62, "electronic_permittivity": 13.1, "refractive_index_at_589_nm": 4.19, "refractive_index_at_589_nm_by_polarisation": {"at 21° from a": 3.94, "along b": 4.39, "at 55° from c": 4.29}, "birefringence_at_long_wavelengths": 0.438, "birefringence_at_589_nm": 0.449, "abbe_number": null, "onset_of_direct_absorption_at_1_per_μm_eV": 1.1, "onset_above_band_gap_eV": 0.58, "onset_of_direct_absorption_at_10_per_μm_eV": 1.58, "direct_absorption_at_589_nm_per_μm": 27, "efficiency_of_an_ideal_solar_cell_0.5_μm_thick_by_direct_absorption_percent": 10.0}, "structure": {"cell": {"a": 6.886, "b": 9.22, "c": 5.457, "beta": 124.29}, "sites": [["Li", "4a", 0, 0.2398, 0], ["Ag", "4a", 0.235, 0.0799, 0.7286], ["P", "4a", 0.1631, 0.3955, 0.4969], ["P", "4a", 0.3074, 0.3962, 0.9683]], "relaxed_in": "r²SCAN", "starting_structure": "a calculated one from the Open Quantum Materials Database"}, "ground_state": {"method": "r²SCAN", "program": "dft", "energy_above_hull_meV_per_atom": 82, "magnetic_order": "none"}, "notes_on_the_results": {"notes": ["Every transition is moved up by 0.26 eV, which makes the least direct gap 1.06 eV, as in HSE06. The band gap in HSE06 is 0.52 eV, and without phonons nothing is absorbed between the two.", "The transition across r²SCAN's least direct gap, at a point near k = (0.04, 0, 0.11), is weak: its Kane energy 2|p|²/m is 0.34 eV, as a mean over polarisations. The first transition at that point whose mean Kane energy is 1 eV or more lies 1.08 eV higher.", "The polarisations' onsets lie close together: their spread, from where one reaches 1 per μm to where all do, is 0.02 eV.", "Up to 8 eV, the mean ε₂, smoothed by 0.1 eV, has a peak of 15 at 2.8 eV.", "Light of 589 nm lies above the direct gap, so the index there is the real part of a complex one, which we haven't tested and which can change fast with the wavelength. The mean index doesn't rise from 656 nm to 486, where it is 4.24 and 3.90, so it has no Abbe number.", "Sunlight (AM1.5G) offers 66.3 mA/cm² above the band gap of 0.52 eV, of which a film 500 nm thick on a mirror, with no reflection at its front, absorbs 43.8 by direct transitions. With only the radiative loss of a perfect absorber with that gap, a film's efficiency would be 10.0%. With so indirect a gap a real film also absorbs with a phonon's help, as silicon does, and could be far more efficient.", "The remaining notes are on the crystal's structure and ground state.", "The crystal's relaxation moved far from the starting structure.", "In r²SCAN, a gap as narrow as this crystal's is often half the real one, or less."]}, "run_times": {"this_property": ["HSE06 single point with band energies (8 atoms, 105 k-points, bands at 11 k-points): 25 s on 16 vCPUs (Intel Xeon).", "r²SCAN single point with independent-particle optics (8 atoms, 252 k-points, 61 bands, k·p interpolation between the k-points): 72 s on 4 vCPUs (Intel Xeon).", "r²SCAN single point with independent-particle optics (8 atoms, 252 k-points, 1 k-point for the optics, 12 empty bands): 32 s on 4 vCPUs (Intel Xeon).", "Together these used 14 vCPU-minutes."]}}